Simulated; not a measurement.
{"formula": "Mg3ZnGa2", "space_group": "Ibam", "property": "relaxed structure and formation energy", "method": {"name": "r²SCAN", "program": "dft", "known_error": "On alloys and other crystals with few anions or none in our tests, it missed measured formation enthalpies by 0.05 eV per atom and volumes by 1.5% on average. Its competing phases and elements may have used any of our builds. Put on one zero, their energies agreed within 0.13 meV per atom in nine of ten, but about one magnetic run in fifty ended in another state."}, "notes": ["A learned potential took the relaxation's first steps, and DFT finished it. No distortion of lower symmetry was looked for, except any that an order of spins or orbitals brings, so the crystal may be unstable against one.", "The hull is built from a list of measured and predicted phases of these elements, in the same method. Most of those were relaxed by a learned potential and then loosely by DFT, which in a few left the potential's cell as it was.", "The states at the Fermi level are averaged over about 0.1 eV.", "A label such as Mg1 counts that element's sites, in the structure's order.", "The formation energy is relative to hcp Mg, hcp Zn and α-Ga.", "Our list of phases has no other structure of this formula, so none was compared."], "structure": {"cell": {"a": 5.66, "b": 14.115, "c": 5.743}, "sites": [["Mg", "4a", 0, 0, 0.25], ["Mg", "8j", 0.2455, 0.1771, 0], ["Zn", "4b", 0.5, 0, 0.25], ["Ga", "8j", 0.2366, 0.3716, 0]], "relaxed_in": "r²SCAN", "before_relaxation": {"source": "a calculated one from the Alexandria database", "space_group": "Ibam", "cell": {"a": 5.706, "b": 14.336, "c": 5.792}, "sites": [["Mg", "4a", 0, 0, 0.25], ["Mg", "8j", 0.2436, 0.1772, 0], ["Zn", "4b", 0.5, 0, 0.25], ["Ga", "8j", 0.2374, 0.3709, 0]]}}, "values": {"formation_energy_eV_per_atom": -0.101, "energy_above_hull_meV_per_atom": 65, "cohesive_energy_eV_per_atom": 2.15, "band_gap_eV": 0.0, "states_at_fermi_level_per_eV_per_atom": 0.3, "unenhanced_sommerfeld_coefficient_mJ_per_K2_per_mol_of_atoms": 0.71, "density_g_per_cm3": 4.02, "volume_Å3_per_atom": 19.11, "magnetic_order": "none", "dimensions_of_bonding": 3, "is_polar": false, "nearest_neighbours_Å": {"Zn–Ga": 2.67, "Mg–Ga": 2.75}, "neighbours": {"Mg1": "4 Ga at 2.75 Å, 2 Zn at 2.83 Å and 6 Mg (2 at 2.87 and 4 at 3.20 Å) [cuboctahedron]", "Mg2": "5 Ga at 2.75 to 2.96 Å, 6 Mg (2 at 3.20, 2 at 3.50 and 2 at 3.53 Å) and 2 Zn at 3.22 Å", "Zn": "4 Ga at 2.67 Å, 6 Mg (2 at 2.83 and 4 at 3.22 Å) and 2 Zn at 2.87 Å [cuboctahedron]", "Ga": "2 Zn at 2.67 Å and 7 Mg at 2.75 to 2.96 Å"}, "shortest_distances_of_other_pairs_Å": {"Ga–Ga": 3.93}, "lowest_mixture_of_other_formulas": [{"formula": "MgGa", "space_group": "Cmcm", "share_of_atoms": 0.5, "formation_energy_eV_per_atom": -0.173, "structure_is_by_analogy": true}, {"formula": "Mg2Ga", "space_group": "P-62c", "share_of_atoms": 0.25, "formation_energy_eV_per_atom": -0.154, "structure_is_from": "the Materials Project"}, {"formula": "MgZn2", "space_group": "P6_3/mmc", "share_of_atoms": 0.25, "formation_energy_eV_per_atom": -0.165, "structure_is_from": "the Materials Project"}], "energy_above_that_mixture_meV_per_atom": 65}, "notes_on_the_results": {"notes": ["No moments survive from a start with parallel spins."]}, "run_times": {"relaxation_and_ground_state": ["The learned potential PET-MAD, first guess at the structure, which DFT may not use (12 atoms): 10 s on 4 vCPUs (AMD EPYC).", "r²SCAN single point, 3 runs (12 atoms): from 12 s (147 k-points, light settings) to 30 s (147 k-points, spin-polarised, light settings) on 4 vCPUs (Intel Xeon), summing to 60 s.", "r²SCAN single point (12 atoms, 432 k-points): 11 s on 16 vCPUs (Intel Xeon).", "r²SCAN relaxation, 2 runs (12 atoms, 5 steps): 12 s (160 k-points) and 22 s (432 k-points) on 16 vCPUs (Intel Xeon).", "r²SCAN single point with band energies (12 atoms, 200 k-points, bands at 169 k-points): 23 s on 16 vCPUs (Intel Xeon).", "Together these used 23 vCPU-minutes."]}}